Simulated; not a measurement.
{"formula": "MnN4H8Cl2", "space_group": "C2/m", "property": "magnetic ground state among collinear orders", "method": {"name": "r²SCAN+rVV10", "program": "dft", "known_error": "On insulators without a U in our tests, it told rightly whether a magnet has a net moment or is an antiferromagnet in 124 of 135, missed measured ordered moments by 0.4 μB on average, and gave an order to 9 of 22 that really have none. Its competing phases and elements may have used one too. Put on one zero, their energies agreed within 0.13 meV per atom in nine of ten, but about one magnetic run in fifty ended in another state."}, "notes": ["The moments are spins alone, and a site's is that within a sphere whose radius is about 0.4 of its atom's shortest bond.", "Without a U, the gap in r²SCAN+rVV10 of a compound with moments on an open d shell can be several times too narrow."], "caution": "Some of these results are doubtful; see the notes after them.", "values": {"magnetic_order": "antiferromagnetic", "kind_of_order_is_decided_in_this_method": true, "net_moment_μB_per_formula_unit": 0.0, "site_moments_μB": {"Mn": [4.26, -4.26], "Cl": [0.04, -0.04]}, "list_of_orders": [{"order": "the ground state's order (spins opposed in all of the Mn–Mn pairs at 4.25 Å and half at 5.98 Å)", "energy_meV_per_magnetic_atom": -1.4}, {"order": "spins opposed in none of the Mn–Mn pairs at 4.25 Å and half at 5.98 Å", "energy_meV_per_magnetic_atom": -1.2}, {"order": "spins opposed in none of the Mn–Mn pairs at 4.25 Å and all at 5.98 Å", "energy_meV_per_magnetic_atom": -0.8}, {"order": "spins opposed in all of the Mn–Mn pairs at 4.25 Å and none at 5.98 Å", "energy_meV_per_magnetic_atom": -0.6}, {"order": "parallel spins", "energy_meV_per_magnetic_atom": 0}]}, "structure": {"cell": {"a": 8.927, "b": 7.96, "c": 4.25, "beta": 107.17}, "sites": [["Mn", "2a", 0, 0, 0], ["N", "8j", 0.0518, 0.1982, 0.3979], ["H", "8j", 0.0531, 0.3151, 0.2993], ["H", "8j", 0.1607, 0.1749, 0.5547], ["Cl", "4i", 0.2896, 0, 0.0265]], "relaxed_in": "r²SCAN+rVV10", "starting_structure": "a measured one from the Crystallography Open Database"}, "ground_state": {"method": "r²SCAN+rVV10", "program": "dft", "energy_above_hull_meV_per_atom": 145}, "notes_on_the_results": {"notes": ["By their coarse meshes of k-points, the list's energies can be several meV off.", "Spins are opposed in all of the Mn–Mn pairs at 4.25 Å and in half at 5.98 Å. The spins form alternating (1 1 −1) layers, 3.7 Å apart.", "This is the lowest state found from six collinear starts. The list's distances and energies, per Mn, are from rougher runs with fewer k-points, on the structure relaxed from parallel spins. With the full k-points, and relaxed only where that promised a gain, this state lies 1.4 meV per Mn below parallel spins. Relaxing this order promised next to no gain, so its structure is the one to which the parallel start relaxed. The list leaves out further states, from −0.6 up."]}}